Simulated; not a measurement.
{"formula": "TaV14W", "space_group": "Cmmm", "property": "relaxed structure and formation energy", "method": {"name": "r²SCAN", "program": "dft", "known_error": "On magnetic metals in our tests, it missed measured formation enthalpies by 0.08 eV per atom and volumes by 2% on average. Its competing phases and elements may have used any of our builds. Put on one zero, their energies agreed within 0.13 meV per atom in nine of ten, but about one magnetic run in fifty ended in another state."}, "notes": ["A learned potential took the relaxation's first steps, and DFT finished it. No distortion of lower symmetry was looked for, except any that an order of spins or orbitals brings, so the crystal may be unstable against one.", "The values with spin–orbit coupling rest on a further run, with no atom moved and the spins started along c. All the others leave it out.", "The hull is built from a list of measured and predicted phases of these elements, in the same method. Most of those were relaxed by a learned potential and then loosely by DFT, which in a few left the potential's cell as it was.", "In our tests the cohesive energies of 22 transition metals missed by 0.4 eV per atom on average, and a compound carries its elements' errors in proportion.", "The states at the Fermi level are averaged over about 0.1 eV.", "A label such as V1 counts that element's sites, in the structure's order.", "The formation energy is relative to bcc Ta, bcc V and bcc W.", "Our list of phases has no other structure of this formula, so none was compared.", "r²SCAN can give a metal moments that are too large, or that the real one lacks, and can choose the wrong order."], "caution": "Some of these results are doubtful; see the notes after them.", "values": {"formation_energy_eV_per_atom": 0.0, "energy_above_hull_meV_per_atom": 49, "cohesive_energy_eV_per_atom": 5.08, "band_gap_eV": 0.0, "states_at_fermi_level_per_eV_per_atom": 1.26, "unenhanced_sommerfeld_coefficient_mJ_per_K2_per_mol_of_atoms": 2.97, "density_g_per_cm3": 8.07, "volume_Å3_per_atom": 13.86, "magnetic_order": "antiferromagnetic", "kind_of_order_is_decided_in_this_method": true, "net_moment_μB_per_formula_unit": 0.0, "formation_energy_with_spin_orbit_eV_per_atom": 0.0, "band_gap_with_spin_orbit_eV": 0.0, "states_at_fermi_level_with_spin_orbit_per_eV_per_atom": 1.27, "dimensions_of_bonding": 3, "is_polar": false, "nearest_neighbours_Å": {"V–V": 2.53, "Ta–V": 2.62, "V–W": 2.62}, "neighbours": {"Ta": "12 V (4 at 2.62, 4 at 2.70 and 4 at 3.06 Å) and 2 W at 3.03 Å", "V1, V2 and V4": "14 V (8 at 2.53 to 2.62 and 6 at 2.96 to 3.03 Å)", "V3": "2 Ta at 2.62 Å, 2 W at 2.62 Å and 10 V (4 at 2.67, 2 at 3.03 and 4 at 3.09 Å)", "V5": "12 V at 2.57 to 3.03 Å, 1 Ta at 3.06 Å and 1 W at 3.07 Å", "V6": "12 V (6 at 2.53 to 2.63 and 6 at 2.96 to 3.09 Å), 1 W at 2.68 Å and 1 Ta at 2.70 Å", "W": "12 V (4 at 2.62, 4 at 2.68 and 4 at 3.07 Å) and 2 Ta at 3.03 Å"}, "lowest_mixture_of_other_formulas": [{"formula": "V", "share_of_atoms": 0.625}, {"formula": "TaV4W", "space_group": "F-43m", "share_of_atoms": 0.375, "formation_energy_eV_per_atom": -0.13, "structure_is_from": "OQMD"}], "energy_above_that_mixture_meV_per_atom": 49}, "structure": {"cell": {"a": 6.065, "b": 8.571, "c": 8.532}, "sites": [["Ta", "2a", 0, 0, 0], ["V", "2c", 0.5, 0, 0.5], ["V", "2d", 0, 0, 0.5], ["V", "4e", 0.25, 0.25, 0], ["V", "4f", 0.25, 0.25, 0.5], ["V", "8n", 0, 0.2489, 0.257], ["V", "8o", 0.2537, 0, 0.2603], ["W", "2b", 0.5, 0, 0]], "relaxed_in": "r²SCAN", "before_relaxation": {"source": "a calculated one from the Alexandria database", "space_group": "Cmmm", "cell": {"a": 6.103, "b": 8.569, "c": 8.57}, "sites": [["Ta", "2a", 0, 0, 0], ["V", "2c", 0.5, 0, 0.5], ["V", "2d", 0, 0, 0.5], ["V", "4e", 0.25, 0.25, 0], ["V", "4f", 0.25, 0.25, 0.5], ["V", "8n", 0, 0.2486, 0.2573], ["V", "8o", 0.2538, 0, 0.2604], ["W", "2b", 0.5, 0, 0]]}}, "notes_on_the_results": {"notes": ["In its magnetic order, a distortion strains the crystal by up to 0.5%, which is averaged out in the structure that is given."]}, "run_times": {"relaxation_and_ground_state": ["The learned potential PET-OMat, first guess at the structure, which DFT may not use (16 atoms): 9 s on 4 vCPUs (AMD EPYC).", "r²SCAN single point, 3 runs (16 atoms): from 27 s (144 k-points, light settings) to 50 s (48 k-points, spin-polarised) on 4 vCPUs (Intel Xeon), summing to 2.0 min.", "r²SCAN single point, 20 runs (16 atoms, spin-polarised): from 9 s (144 k-points, light settings) to 5.0 min (968 k-points) on 16 vCPUs, summing to 25 min.", "r²SCAN relaxation, 8 runs (16 atoms): from 34 s (968 k-points, 4 steps) to 5.3 min (968 k-points, spin-polarised, 5 steps) on 16 vCPUs, summing to 13 min.", "r²SCAN single point with band energies (16 atoms, 968 k-points, bands at 331 k-points, spin-polarised): 5.0 min on 16 vCPUs (Intel Xeon).", "r²SCAN single point with density of states (16 atoms, 90 k-points, 720-point k-mesh for the density of states, spin-polarised): 2.0 min on 16 vCPUs (Intel Xeon).", "r²SCAN+SOC single point with density of states (16 atoms, 90 k-points, 720-point k-mesh for the density of states): 3.5 min on 16 vCPUs (AMD EPYC).", "Together these used 13 vCPU-hours."]}}